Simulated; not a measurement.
{"formula": "La3YNi8", "space_group": "R3m", "property": "relaxed structure and formation energy", "method": {"name": "r²SCAN", "program": "dft", "known_error": "On alloys and other crystals with few anions or none in our tests, it missed measured formation enthalpies by 0.05 eV per atom and volumes by 1.5% on average. Its competing phases and elements may have used any of our builds. Put on one zero, their energies agreed within 0.13 meV per atom in nine of ten, but about one magnetic run in fifty ended in another state."}, "notes": ["A learned potential took the relaxation's first steps, and DFT finished it. No distortion of lower symmetry was looked for, except any that an order of spins or orbitals brings, so the crystal may be unstable against one.", "The hull is built from a list of measured and predicted phases of these elements, in the same method. Most of those were relaxed by a learned potential and then loosely by DFT, which in a few left the potential's cell as it was.", "In our tests the cohesive energies of 22 transition metals missed by 0.4 eV per atom on average, and a compound carries its elements' errors in proportion.", "The states at the Fermi level are averaged over about 0.1 eV.", "A label such as La1 counts that element's sites, in the structure's order.", "The formation energy is relative to double hcp La, hcp Y (ferromagnetic in r²SCAN, unlike the real metal; the moments lower that metal by about 40 meV per Y atom) and ferromagnetic fcc Ni.", "Our list of phases has no other structure of this formula, so none was compared."], "structure": {"cell": {"a": 5.135, "c": 25.187}, "sites": [["La", "3a", 0, 0, 0], ["La", "3a", 0, 0, 0.1253], ["La", "3a", 0, 0, 0.5005], ["Y", "3a", 0, 0, 0.6249], ["Ni", "3a", 0, 0, 0.3121], ["Ni", "3a", 0, 0, 0.8128], ["Ni", "9b", 0.1662, 0.8338, 0.8977], ["Ni", "9b", 0.1681, 0.8319, 0.3944]], "relaxed_in": "r²SCAN", "before_relaxation": {"source": "a calculated one from the Alexandria database", "space_group": "R3m", "cell": {"a": 5.177, "c": 25.414}, "sites": [["La", "3a", 0, 0, 0], ["La", "3a", 0, 0, 0.1253], ["La", "3a", 0, 0, 0.4999], ["Y", "3a", 0, 0, 0.6246], ["Ni", "3a", 0, 0, 0.312], ["Ni", "3a", 0, 0, 0.8126], ["Ni", "9b", 0.1661, 0.8339, 0.8973], ["Ni", "9b", 0.1681, 0.8319, 0.3943]]}}, "values": {"formation_energy_eV_per_atom": -0.275, "energy_above_hull_meV_per_atom": 26, "cohesive_energy_eV_per_atom": 4.7, "band_gap_eV": 0.0, "states_at_fermi_level_per_eV_per_atom": 0.48, "unenhanced_sommerfeld_coefficient_mJ_per_K2_per_mol_of_atoms": 1.13, "density_g_per_cm3": 8.45, "volume_Å3_per_atom": 15.98, "magnetic_order": "none", "dimensions_of_bonding": 3, "is_polar": true, "nearest_neighbours_Å": {"Ni–Ni": 2.53, "La–Ni": 2.97, "Y–Ni": 2.98}, "neighbours": {"La1": "12 Ni (3 at 2.97, 6 at 2.99 and 3 at 3.01 Å), 3 Y at 3.15 Å and 1 La at 3.16 Å", "La2": "12 Ni (3 at 3.01, 6 at 3.03 and 3 at 3.05 Å) and 4 La (3 at 3.15 and 1 at 3.16 Å)", "La3": "12 Ni (3 at 3.01, 6 at 3.03 and 3 at 3.06 Å), 1 Y at 3.13 Å and 3 La at 3.15 Å", "Y": "12 Ni (3 at 2.98, 6 at 2.99 and 3 at 3.01 Å) and 4 La (1 at 3.13 and 3 at 3.15 Å)", "Ni1": "6 Ni (3 at 2.53 and 3 at 2.56 Å), 3 Y at 3.01 Å and 3 La at 3.01 Å [icosahedron]", "Ni2": "6 Ni at 2.60 Å and 6 La at 3.01 Å [icosahedron]", "Ni3": "6 Ni at 2.53 to 2.60 Å, 4 La (1 at 2.97, 2 at 3.03 and 1 at 3.05 Å) and 2 Y at 2.99 Å [icosahedron]", "Ni4": "6 Ni at 2.54 to 2.60 Å, 1 Y at 2.98 Å and 5 La (2 at 2.99, 2 at 3.03 and 1 at 3.06 Å) [icosahedron]"}, "lowest_mixture_of_other_formulas": [{"formula": "La7Ni16", "space_group": "I-42m", "share_of_atoms": 0.611, "formation_energy_eV_per_atom": -0.278, "structure_is_from": "the Materials Project"}, {"formula": "Y15Ni32", "space_group": "F-43m", "share_of_atoms": 0.261, "formation_energy_eV_per_atom": -0.371, "structure_is_from": "the Materials Project"}, {"formula": "LaNi", "space_group": "Cmcm", "share_of_atoms": 0.128, "formation_energy_eV_per_atom": -0.264, "structure_is_from": "the Materials Project"}], "energy_above_that_mixture_meV_per_atom": 26}, "notes_on_the_results": {"notes": ["The relaxed crystal is itself among the listed phases, one from Alexandria.", "No lower state came from starting with parallel spins."]}, "run_times": {"relaxation_and_ground_state": ["The learned potential PET-OMat, first guess at the structure, which DFT may not use (12 atoms): 10 s on 4 vCPUs (AMD EPYC).", "r²SCAN single point, 5 runs (12 atoms): from 16 s (196 k-points, light settings) to 39 s (500 k-points) on 4 vCPUs (AMD EPYC), summing to 2.2 min.", "r²SCAN relaxation (12 atoms, 242 k-points, 4 steps): 11 s on 16 vCPUs (AMD EPYC).", "r²SCAN single point with band energies (12 atoms, 256 k-points, bands at 150 k-points): 24 s on 16 vCPUs (AMD EPYC).", "Together these used 19 vCPU-minutes."]}}